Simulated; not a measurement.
{"formula": "HfZr3Co8", "space_group": "R3m", "property": "magnetocrystalline anisotropy and orbital moments", "method": {"name": "r²SCAN with spin–orbit coupling, in the projected form, by second variation, summed by tetrahedra, without the spins' canting", "program": "dft", "known_error": "On 20 ferromagnetic metals in our tests, given their measured structures and orders, it had the measured easy direction for 16 and the anisotropy constant within a factor of two for 10, but another order can reverse its sign. r²SCAN has no unique form for spins that can tilt. On 60 random magnets with small cells, in the DFT code but with smearing, older PAW data and coarser k-meshes, the spin–orbit part in its multicollinear form, which we trust less, differed from the projected form's by a median of 21%, and had the other sign for 6."}, "notes": ["The anisotropy field is 2K/M, the magnetic hardness is √(K/μ₀M²), and the bound on the energy product is for a coercivity as large as that field.", "With so heavy an element, second variation can be a third off a self-consistent result.", "The anisotropy is for 0 K, and includes the dipolar energy. We haven't tested the orbital moments against measurements.", "An element's sites are numbered as they come in the structure.", "The remaining notes are on the crystal's structure and ground state.", "r²SCAN puts the magnetic metals Cr, Fe and Co too low in energy beside many of their compounds, so one that has been made can seem unstable, most of all where that element is among its competing phases.", "r²SCAN can give a metal moments that are too large, or that the real one lacks, and can choose the wrong order."], "structure": {"cell": {"a": 4.902, "c": 24.017}, "sites": [["Hf", "3a", 0, 0, 0], ["Zr", "3a", 0, 0, 0.1248], ["Zr", "3a", 0, 0, 0.5], ["Zr", "3a", 0, 0, 0.6251], ["Co", "3a", 0, 0, 0.3126], ["Co", "3a", 0, 0, 0.8125], ["Co", "9b", 0.1663, 0.8337, 0.8962], ["Co", "9b", 0.1667, 0.8333, 0.3954]], "relaxed_in": "r²SCAN", "starting_structure": "a calculated one from the Alexandria database"}, "values": {"anisotropy_constant_MJ_per_m3": 0.27, "anisotropy_energy_meV_per_magnetic_atom": 0.035, "easy_axis": "c", "direction_is_clear_of_the_k_point_error": true, "anisotropy_field_T": 1.2, "magnetic_hardness_parameter": 1.03, "bound_on_the_energy_product_kJ_per_m3": 64, "spin_magnetisation_T": 0.57, "orbital_moments_μB": {"spins along c": {"Hf": -0.017, "Zr1": -0.015, "Zr2": -0.022, "Zr3": -0.035, "Co1": 0.103, "Co2": 0.094, "Co3": 0.069, "Co4": 0.073}, "spins along a": {"Hf": -0.023, "Zr1": -0.024, "Zr2": -0.016, "Zr3": -0.026, "Co1": 0.069, "Co2": 0.066, "Co3": 0.081, "Co4": 0.082}}}, "ground_state": {"method": "r²SCAN", "program": "dft", "energy_above_hull_meV_per_atom": 35, "magnetic_order": "ferromagnetic"}, "notes_on_the_results": {"notes": ["Spin–orbit coupling is added to the collinear state by second variation. In r²SCAN the spin moments within atomic spheres are Hf −0.29, Zr1 −0.34, Zr2 −0.33, Zr3 −0.33, Co1 1.38, Co2 1.37, Co3 1.37, Co4 1.37 μB. The magnetic atoms are taken to be those of Co1, Co2, Co3 and Co4.", "The easy axis is c. Spins at right angles to it, along a, cost 0.0352 meV per magnetic atom more, so K = 0.271 MJ/m³, to within about 0.012 from the k-points and how they are summed.", "In meV per magnetic atom, the energy along a less that along c is made of +0.0339 from spin–orbit coupling in second variation with smearing, +0.0013 from removing the smearing and +0.0000 from the dipolar fields between the atoms (without a sample's shape). Half the change in each element's spin–orbit energy is Hf +0.0449, Zr −0.0121, Co +0.0006. That splits what two elements cause together equally between them, and would add up to the first part if second order were exact.", "Orbital moments are means over a site's atoms, projected on orthogonalised (Löwdin) atomic orbitals, in second variation, and positive where parallel to the atom's spin.", "The dipolar part is summed over the spin density of the run without spin–orbit coupling. It leaves out each atom's field on itself, taking an atom to be all the points that lie nearest to it.", "In its projected form, r²SCAN sees the spin density only along the direction that is being tested, so a tilt of the spins away from that direction has no exchange field. Symmetry lets the spins cant when they lie along some of these directions. The projected form leaves out the energy of that canting, which can exceed the whole anisotropy, and reverse its sign.", "The finest k-mesh has 6,912 points. The directions' energies are summed on it by tetrahedra, which have no smearing but converge more slowly with the k-mesh. The density, the spin and orbital moments and the elements' shares have a Gaussian smearing of 0.1 eV. The PAW data and the cutoff, of 561 eV, are the defaults of the DFT code."]}, "run_times": {"this_property": ["r²SCAN single point (12 atoms, 256 k-points, spin-polarised): 40 s on 8 vCPUs (Intel Xeon).", "NumPy and SciPy, dipolar sum over the spin density: 6 s on 8 vCPUs (Intel Xeon).", "r²SCAN single point with force-theorem magnetic anisotropy, continued from the converged state, 2 runs (12 atoms, 256 k-points, spin-polarised): 5.3 min (2,048-point k-mesh for the non-self-consistent bands) and 12 min (6,912-point k-mesh for the non-self-consistent bands) on 8 vCPUs (Intel Xeon).", "Together these used 2.5 vCPU-hours."]}}